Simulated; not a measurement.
{"formula": "Cs2B12Cl12", "space_group": "Fm-3", "property": "band gap", "method": {"name": "HSE06, without phonons or spin–orbit coupling, but for the values that name the coupling", "program": "dft"}, "structure": {"cell": {"a": 13.581}, "sites": [["Cs", "8c", 0.25, 0.25, 0.25], ["B", "48h", 0, 0.0653, 0.1062], ["Cl", "48h", 0, 0.1326, 0.2196]], "relaxed_in": "r²SCAN+rVV10", "starting_structure": "a guess, made by putting other elements into another crystal's structure, and relaxing or resizing it with learned potentials"}, "values": {"band_gap_eV": 4.77, "gap_type": "direct", "valence_top_at": "Γ", "conduction_bottom_at": "Γ", "least_direct_gap_eV": 4.77, "band_gap_with_spin_orbit_eV": 4.77}, "ground_state": {"method": "r²SCAN+rVV10", "program": "dft", "energy_above_hull_meV_per_atom": 0, "band_gap_eV": 3.99, "magnetic_order": "none"}, "notes_on_the_results": {"notes": ["The valence bands are as high at X, to within 0.01 eV.", "Spin–orbit coupling doesn't change the gap in r²SCAN on this structure, and so is taken not to change HSE06's."], "on_the_method": {"known_error": "In our tests on ten ionic halides to which it gave 4 to 6 eV, HSE06 was 1.1 to 2.6 eV narrower than the measured band gap."}}, "run_times": {"this_property": ["HSE06 single point (26 atoms, 2×2×2 k-mesh): 10 s on 16 vCPUs (Intel Xeon).", "r²SCAN single point, 2 runs (26 atoms): 13 s (16 k-points) and 22 s (4×4×4 k-mesh) on 4 vCPUs (Intel Xeon).", "r²SCAN single point with band energies, 2 runs (26 atoms, 16 k-points): 6 s (bands at 20 k-points) and 7 s (bands at 13 k-points) on 16 vCPUs (Intel Xeon).", "r²SCAN+SOC single point with band energies (26 atoms, 16 k-points, with a search for the band edges over many further k-points): 24 s on 16 vCPUs (Intel Xeon).", "Together these used 15 vCPU-minutes.", "Of these, the runs added for a study of the band edges with spin–orbit coupling (methods run: r²SCAN, r²SCAN+SOC) used 12 vCPU-minutes.", "A calculation may also rest on runs that weren't added for it."]}}